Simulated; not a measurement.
{"formula": "Ti2NbZnN", "space_group": "P4/mmm", "property": "orbital make-up of the electronic states", "method": {"name": "r²SCAN, with Löwdin's projections of the states", "program": "our DFT code", "known_error": "In our tests on 61 crystals, our DFT code and VASP agreed within 0.05 eV on a centre and 1 point on a share nine times in ten, but another choice of orbitals often changes a share by 10 to 60% of itself, and typically moves a centre by 0.1 eV, or by 0.3 for an early metal's d and 0.7 for a metal's p."}, "notes": ["Our DFT code projects the states on free atoms' orbitals, made orthogonal by Löwdin's method, and our own script averages over energy, so counts and shares are approximate.", "A shell's centre is the mean energy of the middle 80% of its filled states, over all its element's atoms, and its marks are the means around their 10% and 90% points. Its count includes its share of the bonds, so a formally empty shell has one too.", "What a shell has below the lowest energy that is counted, as in the 2s bands of N, O and F, is left out, so its count can be short.", "In our tests against measurement (in arXiv:1505.05245 and arXiv:2007.11150), r²SCAN put the d states of Zn and Cd 1.6 to 3.2 eV too high.", "Energies are from the Fermi level, and states are counted down to −12 eV, or −17 for Zn 3d. A shell may have gaps between its marks, so its centre is a mean and needn't be a level. Weight in a distant band can pull a mark far out, and the centre too.", "Densities of states are of both spins, and are converged to about 5%, except beside narrow peaks and in dips. Those at the Fermi level are averaged over about 0.1 eV, so beside a steep edge they take in its tail.", "The rest of the states lies in shells that aren't named, such as most elements' outer s, or in no orbital, as between the atoms. Most metals' empty p shells aren't projected on, so their neighbours' counts and shares take in part of that weight."], "structure": {"cell": {"a": 4.027, "c": 4.343}, "sites": [["Ti", "2e", 0, 0.5, 0.5], ["Nb", "1a", 0, 0, 0], ["Zn", "1c", 0.5, 0.5, 0], ["N", "1b", 0, 0, 0.5]], "relaxed_in": "r²SCAN", "starting_structure": "a calculated one from the Alexandria database"}, "values": {"filled_shells": {"Ti 3d": {"electrons_per_atom": 2.8, "centre_eV": -2.13, "lower_mark_eV": -6.0, "upper_mark_eV": -0.4}, "Nb 4d": {"electrons_per_atom": 4.4, "centre_eV": -2.33, "lower_mark_eV": -6.1, "upper_mark_eV": -0.5}, "Zn 3d": {"electrons_per_atom": 9.9, "centre_eV": -7.26, "lower_mark_eV": -7.4, "upper_mark_eV": -7.1}, "N 2p": {"electrons_per_atom": 4.1, "centre_eV": -5.81, "lower_mark_eV": -7.2, "upper_mark_eV": -4.4}}, "states_at_the_fermi_level_per_eV_per_atom": 0.28, "mean_states_per_eV_per_atom_in_ranges_from_the_fermi_level": {"−1.5 to 0 eV": 0.55, "−0.3 to 0 eV": 0.31, "0 to 0.3 eV": 0.66, "0 to 1.5 eV": 0.85}, "shares_at_the_fermi_level_percent": {"Ti 3d": 69, "Nb 4d": 23, "N 2p": 3, "the rest": 5}, "states_at_the_fermi_level_per_eV_per_atom_of_its_element": {"Ti 3d": 0.48, "Nb 4d": 0.32, "Zn 3d": 0.006, "N 2p": 0.041}}, "ground_state": {"method": "r²SCAN", "program": "our DFT code", "energy_above_hull_meV_per_atom": 115, "magnetic_order": "none"}, "notes_on_the_results": {"notes": ["Within 1.5 eV of the Fermi level the density of states, per eV and atom and averaged over about 0.1 eV, is highest (1.33) at +0.35 eV. It stays above half of that from +0.18 to +1.38 eV. Within 1.5 eV of the Fermi level it is lowest (0.22) at −0.10 eV."]}, "run_times": {"this_property": ["Our DFT code, r²SCAN single point with density of states (5 atoms, 648 k-points, 3,840-point k-mesh for the density of states): 20 s on 4 vCPUs (AMD EPYC)."]}}